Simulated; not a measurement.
{"formula": "BaAuGe", "space_group": "P2_13", "property": "Bader charges", "method": {"name": "r²SCAN, with Bader's analysis of the density", "program": "our DFT code", "known_error": "In our tests on over 100 crystals, our DFT code's and VASP's mean charges of an element differed by 0.01 e in the median, and by about 0.3 e at most, in perchlorates, where our DFT code's match a calculation with all the electrons."}, "notes": ["A Bader charge is not an oxidation state: in a salt it's usually smaller, and in an alloy it also counts how the atoms share the space.", "Our own script averages the atoms' charges, and gives any maximum of the density on a bond between two like atoms of a non-metal or metalloid to those atoms.", "Electrons between the atoms, as in an electride, count as an atom's unless the density has a maximum there.", "The values leave out spin–orbit coupling."], "values": {"mean_charges_e": {"Ba": 1.27, "Au": -0.98, "Ge": -0.3}, "mean_basin_volumes_Å3": {"Ba": 28.6, "Au": 30.9, "Ge": 24.1}}, "structure": {"cell": {"a": 6.941}, "sites": [["Ba", "4a", 0.1092, 0.1092, 0.1092], ["Au", "4a", 0.4025, 0.4025, 0.4025], ["Ge", "4a", 0.8233, 0.8233, 0.8233]], "relaxed_in": "r²SCAN", "starting_structure": "a calculated one from the Alexandria database"}, "ground_state": {"method": "r²SCAN", "program": "our DFT code", "energy_above_hull_meV_per_atom": 32, "magnetic_order": "none"}, "run_times": {"this_property": ["Our DFT code, r²SCAN single point with Bader charges (12 atoms, 250 k-points): 43 s on 4 vCPUs (AMD EPYC)."]}}